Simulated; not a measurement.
{"material": "Ga(010) on ZrSiO₄(101) (zircon structure)", "family": "metal films on oxides and halides", "design": {"metal": "Ga(010)", "substrate": "ZrSiO4(101)"}, "interface": "Ga(010) on ZrSiO₄(101) (zircon structure)", "metal_structure": "α-gallium", "model": "A clean film on a clean face, at 0 K. It is strained to a common cell with at least six of its atoms to a layer, and never to a smaller one or a multiple of that, even where the two lattices match, so it usually meets the face at many different sites. The work of adhesion is the work to part them, or twice the metal's surface energy if that is less. The contact angle follows from it by the Young–Dupré equation.", "method": "r²SCAN+rVV10 with PAW at 450 eV, in the DFT code. The learned potential PET-MAD searched for the face's reconstruction and the film's placing, and DFT relaxed the lowest that it found, with the ceramic's lower half held and the film's outer layers rigid. There is no dipole correction. Each material's crystal and surface energy, and an insulator's band edges, were calculated once beforehand, and aren't among this design's timed runs.", "check_against_measurements": {"summary": "The work of adhesion was compared with published wetting, mostly read at second hand (Harding 1970, Ogino 1973, Li 1992, Gladkikh 2015, and others). Nearly all is of liquid drops, whose works were divided by 0.78, the median ratio of the liquids' measured tensions to the calculated surface energies. On 46 pairs, changes were 0.73 J/m² off, against 0.84 for predicting none, but changes of substrate alone were no better than predicting none, and Fe, Co and Ni on silica came out about 1 J/m² too low. So the least change is supported only for a change of metal. A single contact angle, fitted to all pairs, does better, at 0.60. Pairs that reacted in the laboratory were left out, though some are allowed here, such as Ti on MgO. The angle was not scored, and the height and the barrier are unchecked. Three pairs that were found later, on Y₂O₃ and BaTiO₃, were missed by 0.4 to 0.6 J/m², and leave those figures nearly as they are. Only 16 of the listed crystals were compared, so the rest are unchecked, as are films of Sb, Bi and compounds.", "properties": {"work of adhesion": {"bar": "missed, with an error in a change of 0.73 J/m² where at most 0.45 was allowed, and 73% of signs right where 80% were needed", "least_change_taken_as_resolved": "0.8 J/m²"}}, "failed": {"a work of adhesion's change between two substrates": "an error in a change of 0.68 J/m², against a bar of 0.45 and 0.60 for predicting no change"}}, "caution": "Some of these results are doubtful; see the notes after them.", "work_of_adhesion_J_per_m2": 1.07, "work_to_part_J_per_m2": 1.07, "work_to_part_before_sides_relax_J_per_m2": 1.98, "work_to_part_by_PET_MAD_J_per_m2": 0.58, "given_back_as_sides_relax_J_per_m2": {"film": 0.36, "ceramic": 0.54}, "contact_angle_degrees": 101, "metal_surface_energy_J_per_m2": 1.32, "ceramic_surface_energy_mean_of_both_faces_J_per_m2": 1.92, "first_layer_above_highest_ceramic_atom_angstrom": 2.46, "first_layer_to_nearest_ceramic_atom": {"Ga–Zr": {"least_angstrom": 2.94, "mean_angstrom": 3.49, "film_atoms": 12, "film_atoms_near_the_least": 7, "near_means_within_angstrom": 0.35}, "Ga–O": {"least_angstrom": 1.89, "mean_angstrom": 3.24, "film_atoms": 12, "film_atoms_near_the_least": 2, "near_means_within_angstrom": 0.35}, "Ga–Si": {"least_angstrom": 2.65, "mean_angstrom": 4.16, "film_atoms": 12, "film_atoms_near_the_least": 2, "near_means_within_angstrom": 0.35}}, "in_the_top_angstrom_of_a_cell_of_the_bare_face": "4 O, 1 Zr and 1 Si", "area_angstrom2": 117.8, "film_principal_strains": [-0.0076, -0.0125], "angle_as_laid_between_film_shortest_in_plane_bond_and_face_shortest_repeat_degrees": 19.7, "k_mesh": [3, 2, 1], "electron_barrier_with_HSE06_edges_eV": 2.52, "ceramic_HSE06_gap_on_its_mesh_eV": 6.51, "barrier_range_over_the_middle_atoms_eV": 0.98, "barrier_definition": "The bulk's HSE06 conduction edge, lined up on the electrostatic potential at the slab's middle atoms, less the slab's r²SCAN+rVV10 Fermi level. The range is the span of those atoms' line-ups. That span is between single sites of a thin, relaxed slab, and isn't the mean's error. In 173 test designs the innermost atoms alone moved the mean by at most about 0.25 eV.", "bulk_HSE06_and_r2SCAN_edges_seconds_on_16_CPUs": 24, "crystals": ["Ga is indexed in Cmce, with a = 4.461 Å, b = 7.564 Å, c = 4.491 Å, as DFT relaxed it."], "structure_relaxed_by_PET_MAD": {"cell_angstrom": [[-7.16, 5.308, 0.0], [-7.87, -10.616, 0.0], [0.0, 0.0, 29.802]], "elements": ["Zr", "Zr", "Zr", "Zr", "O", "O", "O", "O", "O", "O", "O", "O", "O", "O", "O", "O", "O", "O", "O", "O", "Si", "Si", "Si", "Si", "Si", "Si", "Si", "Si", "O", "O", "O", "O", "O", "O", "O", "O", "O", "O", "O", "O", "O", "O", "O", "O", "Zr", "Zr", "Zr", "Zr", "Zr", "Zr", "Zr", "Zr", "O", "O", "O", "O", "O", "O", "O", "O", "O", "O", "O", "O", "O", "O", "O", "O", "Si", "Si", "Si", "Si", "Si", "Si", "Si", "Si", "O", "O", "O", "O", "O", "O", "O", "O", "O", "O", "O", "O", "O", "O", "O", "O", "Zr", "Zr", "Zr", "Zr", "Ga", "Ga", "Ga", "Ga", "Ga", "Ga", "Ga", "Ga", "Ga", "Ga", "Ga", "Ga", "Ga", "Ga", "Ga", "Ga", "Ga", "Ga", "Ga", "Ga", "Ga", "Ga", "Ga", "Ga", "Ga", "Ga", "Ga", "Ga", "Ga", "Ga", "Ga", "Ga", "Ga", "Ga", "Ga", "Ga", "Ga", "Ga", "Ga", "Ga", "Ga", "Ga", "Ga", "Ga", "Ga", "Ga", "Ga", "Ga", "Ga", "Ga", "Ga", "Ga", "Ga", "Ga", "Ga", "Ga", "Ga", "Ga", "Ga", "Ga", "Ga", "Ga", "Ga", "Ga", "Ga", "Ga", "Ga", "Ga", "Ga", "Ga", "Ga", "Ga"], "positions_angstrom": [[-8.674, -3.85, 5.588], [-3.127, -3.85, 5.588], [-4.74, 1.458, 5.588], [-7.062, -9.158, 5.588], [-7.682, -2.098, 5.5], [-2.134, -2.098, 5.5], [-11.617, -7.406, 5.5], [-6.069, -7.406, 5.5], [-6.127, -0.001, 5.5], [-0.579, -0.001, 5.5], [-10.062, -5.309, 5.5], [-4.514, -5.309, 5.5], [-4.75, -2.647, 5.89], [-6.362, 2.661, 5.89], [-8.684, -7.955, 5.89], [-10.297, -2.647, 5.89], [-7.108, -5.011, 6.271], [-8.721, 0.297, 6.271], [-3.173, 0.297, 6.271], [-12.656, -5.011, 6.271], [-7.381, -0.696, 6.243], [-1.833, -0.696, 6.243], [-11.316, -6.004, 6.243], [-5.768, -6.004, 6.243], [-10.237, -2.692, 7.475], [-4.689, -2.692, 7.475], [-6.302, 2.616, 7.475], [-8.624, -8.001, 7.475], [-8.907, -3.679, 7.636], [-3.359, -3.679, 7.636], [-4.972, 1.629, 7.636], [-7.294, -8.987, 7.636], [-7.256, -0.789, 7.909], [-1.708, -0.789, 7.909], [-11.191, -6.097, 7.909], [-5.643, -6.097, 7.909], [-5.966, -3.271, 8.271], [-7.579, 2.037, 8.271], [-9.901, -8.579, 8.271], [-11.514, -3.271, 8.271], [-10.054, -1.303, 8.271], [-4.506, -1.303, 8.271], [-6.119, 4.005, 8.271], [-8.441, -6.611, 8.271], [-7.386, -4.806, 8.592], [-8.999, 0.502, 8.592], [-3.452, 0.502, 8.592], [-12.934, -4.806, 8.592], [-6.29, -1.51, 9.654], [-7.909, 3.819, 9.647], [-10.243, -6.813, 9.645], [-11.834, -1.505, 9.655], [-9.197, -5.029, 9.984], [-10.776, 0.3, 10.004], [-5.213, 0.284, 10.003], [-14.712, -5.008, 10.031], [-7.708, -3.05, 10.006], [-9.313, 2.3, 9.984], [-3.776, 2.263, 10.026], [-13.236, -3.06, 10.009], [-7.983, -0.128, 10.398], [-2.409, -0.116, 10.416], [-12.034, -5.622, 10.404], [-6.493, -5.6, 10.396], [-4.758, -2.614, 10.624], [-6.419, 2.65, 10.706], [-8.692, -7.901, 10.711], [-10.33, -2.646, 10.624], [-9.018, -3.624, 10.768], [-3.443, -3.589, 10.767], [-5.074, 1.682, 10.792], [-7.373, -8.906, 10.798], [-7.886, -0.38, 12.024], [-2.301, -0.301, 12.06], [-11.839, -5.674, 12.05], [-6.225, -5.617, 12.022], [-6.547, -1.32, 11.968], [-8.14, 4.006, 12.001], [-10.495, -6.647, 11.998], [-12.097, -1.317, 11.968], [-8.956, -3.742, 12.35], [-3.313, -3.616, 12.35], [-5.014, 1.609, 12.392], [-7.289, -8.939, 12.399], [-9.17, -1.041, 12.677], [-3.611, -0.91, 12.728], [-13.006, -6.401, 13.004], [-7.323, -6.3, 13.088], [-5.966, -4.194, 12.672], [-7.546, 0.863, 13.095], [-1.932, 1.016, 13.044], [-11.634, -4.243, 12.72], [-4.982, -2.436, 12.744], [-6.67, 2.788, 12.798], [-8.903, -7.69, 12.799], [-10.571, -2.487, 12.744], [-8.481, 3.367, 15.121], [-11.914, 6.26, 15.083], [-11.082, -0.243, 15.068], [-14.47, 2.674, 15.07], [-13.716, -3.734, 14.976], [-17.17, -0.874, 15.132], [-10.986, 2.391, 15.323], [-14.378, 5.426, 14.998], [-13.676, -1.125, 15.0], [-16.96, 1.819, 15.32], [-16.333, -4.616, 15.058], [-19.692, -1.647, 15.083], [-6.639, 2.258, 16.645], [-10.258, 4.724, 16.615], [-9.076, -1.259, 16.63], [-12.91, 1.046, 16.629], [-11.816, -4.864, 16.619], [-15.535, -2.341, 16.611], [-9.146, 1.321, 16.744], [-12.722, 3.812, 16.782], [-11.673, -2.252, 16.786], [-15.404, 0.347, 16.743], [-14.408, -5.739, 16.692], [-18.017, -3.155, 16.712], [-9.867, 1.787, 19.096], [-13.447, 4.441, 19.096], [-12.49, -1.752, 19.096], [-16.07, 0.902, 19.096], [-15.113, -5.291, 19.096], [-18.693, -2.637, 19.096], [-9.736, 4.432, 19.096], [-13.317, 7.086, 19.096], [-12.36, 0.893, 19.096], [-15.94, 3.547, 19.096], [-14.983, -2.646, 19.096], [-18.563, 0.008, 19.096], [-8.076, 0.46, 20.52], [-11.657, 3.114, 20.52], [-10.7, -3.079, 20.52], [-14.28, -0.425, 20.52], [-13.323, -6.618, 20.52], [-16.903, -3.964, 20.52], [-7.946, 3.105, 20.52], [-11.526, 5.759, 20.52], [-10.569, -0.434, 20.52], [-14.15, 2.22, 20.52], [-13.193, -3.972, 20.52], [-16.773, -1.318, 20.52], [-8.555, 3.556, 22.877], [-12.135, 6.21, 22.877], [-11.178, 0.017, 22.877], [-14.758, 2.671, 22.877], [-13.801, -3.521, 22.877], [-17.382, -0.867, 22.877], [-11.048, 2.662, 22.877], [-14.628, 5.316, 22.877], [-13.671, -0.876, 22.877], [-17.251, 1.778, 22.877], [-16.294, -4.415, 22.877], [-19.874, -1.761, 22.877], [-6.765, 2.229, 24.302], [-10.345, 4.883, 24.302], [-9.388, -1.31, 24.302], [-12.968, 1.344, 24.302], [-12.011, -4.848, 24.302], [-15.592, -2.194, 24.302], [-9.258, 1.336, 24.302], [-12.838, 3.99, 24.302], [-11.881, -2.203, 24.302], [-15.461, 0.451, 24.302], [-14.504, -5.742, 24.302], [-18.084, -3.088, 24.302]]}, "structure_relaxed_by_DFT": {"cell_angstrom": [[-7.16, 5.308, 0.0], [-7.87, -10.616, 0.0], [0.0, 0.0, 29.802]], "elements": ["Zr", "Zr", "Zr", "Zr", "O", "O", "O", "O", "O", "O", "O", "O", "O", "O", "O", "O", "O", "O", "O", "O", "Si", "Si", "Si", "Si", "Si", "Si", "Si", "Si", "O", "O", "O", "O", "O", "O", "O", "O", "O", "O", "O", "O", "O", "O", "O", "O", "Zr", "Zr", "Zr", "Zr", "Zr", "Zr", "Zr", "Zr", "O", "O", "O", "O", "O", "O", "O", "O", "O", "O", "O", "O", "O", "O", "O", "O", "Si", "Si", "Si", "Si", "Si", "Si", "Si", "Si", "O", "O", "O", "O", "O", "O", "O", "O", "O", "O", "O", "O", "O", "O", "O", "O", "Zr", "Zr", "Zr", "Zr", "Ga", "Ga", "Ga", "Ga", "Ga", "Ga", "Ga", "Ga", "Ga", "Ga", "Ga", "Ga", "Ga", "Ga", "Ga", "Ga", "Ga", "Ga", "Ga", "Ga", "Ga", "Ga", "Ga", "Ga", "Ga", "Ga", "Ga", "Ga", "Ga", "Ga", "Ga", "Ga", "Ga", "Ga", "Ga", "Ga", "Ga", "Ga", "Ga", "Ga", "Ga", "Ga", "Ga", "Ga", "Ga", "Ga", "Ga", "Ga", "Ga", "Ga", "Ga", "Ga", "Ga", "Ga", "Ga", "Ga", "Ga", "Ga", "Ga", "Ga", "Ga", "Ga", "Ga", "Ga", "Ga", "Ga", "Ga", "Ga", "Ga", "Ga", "Ga", "Ga"], "positions_angstrom": [[-8.674, -3.85, 5.588], [-3.127, -3.85, 5.588], [-4.74, 1.458, 5.588], [-7.062, -9.158, 5.588], [-7.682, -2.098, 5.5], [-2.134, -2.098, 5.5], [-11.617, -7.406, 5.5], [-6.069, -7.406, 5.5], [-6.127, -0.001, 5.5], [-0.579, -0.001, 5.5], [-10.062, -5.309, 5.5], [-4.514, -5.309, 5.5], [-4.75, -2.647, 5.89], [-6.362, 2.661, 5.89], [-8.684, -7.955, 5.89], [-10.297, -2.647, 5.89], [-7.108, -5.011, 6.271], [-8.721, 0.297, 6.271], [-3.173, 0.297, 6.271], [-12.656, -5.011, 6.271], [-7.381, -0.696, 6.243], [-1.833, -0.696, 6.243], [-11.316, -6.004, 6.243], [-5.768, -6.004, 6.243], [-10.237, -2.692, 7.475], [-4.689, -2.692, 7.475], [-6.302, 2.616, 7.475], [-8.624, -8.001, 7.475], [-8.907, -3.679, 7.636], [-3.359, -3.679, 7.636], [-4.972, 1.629, 7.636], [-7.294, -8.987, 7.636], [-7.256, -0.789, 7.909], [-1.708, -0.789, 7.909], [-11.191, -6.097, 7.909], [-5.643, -6.097, 7.909], [-5.966, -3.271, 8.271], [-7.579, 2.037, 8.271], [-9.901, -8.579, 8.271], [-11.514, -3.271, 8.271], [-10.054, -1.303, 8.271], [-4.506, -1.303, 8.271], [-6.119, 4.005, 8.271], [-8.441, -6.611, 8.271], [-7.386, -4.806, 8.592], [-8.999, 0.502, 8.592], [-3.452, 0.502, 8.592], [-12.934, -4.806, 8.592], [-6.283, -1.52, 9.675], [-7.89, 3.788, 9.652], [-10.209, -6.809, 9.624], [-11.823, -1.507, 9.688], [-9.164, -5.025, 10.007], [-10.747, 0.295, 10.026], [-5.202, 0.307, 10.028], [-14.712, -5.02, 10.017], [-7.704, -3.06, 10.03], [-9.304, 2.279, 10.011], [-3.771, 2.289, 9.997], [-13.271, -3.055, 10.048], [-7.964, -0.206, 10.336], [-2.42, -0.188, 10.346], [-11.934, -5.54, 10.286], [-6.403, -5.566, 10.35], [-4.774, -2.632, 10.65], [-6.394, 2.703, 10.709], [-8.762, -7.952, 10.704], [-10.336, -2.631, 10.656], [-9.028, -3.608, 10.798], [-3.451, -3.588, 10.792], [-5.087, 1.742, 10.756], [-7.444, -8.906, 10.772], [-7.821, -0.323, 11.984], [-2.308, -0.31, 11.975], [-11.834, -5.606, 11.906], [-6.263, -5.667, 12.002], [-6.506, -1.306, 11.991], [-8.163, 4.044, 12.036], [-10.539, -6.582, 11.985], [-12.103, -1.331, 12.015], [-8.996, -3.72, 12.395], [-3.351, -3.601, 12.389], [-4.91, 1.719, 12.377], [-7.418, -9.035, 12.407], [-9.102, -0.971, 12.679], [-3.666, -0.863, 12.689], [-13.188, -6.141, 12.655], [-7.538, -6.365, 12.724], [-6.054, -4.244, 12.712], [-7.515, 1.077, 12.727], [-2.201, 1.103, 12.838], [-11.759, -4.166, 12.664], [-5.047, -2.569, 12.833], [-6.727, 2.846, 12.924], [-9.022, -7.606, 12.867], [-10.463, -2.373, 12.867], [-8.29, 3.132, 15.431], [-11.172, 6.075, 13.745], [-10.793, -0.701, 15.356], [-13.631, 3.464, 15.694], [-13.4, -4.445, 13.706], [-17.209, -1.31, 15.435], [-11.09, 1.954, 15.495], [-12.024, 5.596, 15.994], [-13.72, -3.954, 16.049], [-17.132, 1.447, 15.41], [-16.047, -5.057, 16.826], [-19.834, -2.336, 15.411], [-6.723, 1.615, 17.062], [-10.265, 4.067, 17.008], [-8.85, -1.925, 16.946], [-12.876, 0.0, 16.871], [-11.668, -5.306, 17.042], [-15.465, -2.404, 17.065], [-9.187, 0.805, 17.029], [-12.302, 2.473, 17.826], [-11.725, -2.525, 17.113], [-15.379, 0.329, 17.029], [-13.992, -6.439, 17.321], [-18.032, -3.422, 17.126], [-9.806, 1.399, 19.488], [-13.386, 4.053, 19.488], [-12.429, -2.14, 19.488], [-16.009, 0.514, 19.488], [-15.052, -5.678, 19.488], [-18.632, -3.024, 19.488], [-9.675, 4.044, 19.488], [-13.256, 6.698, 19.488], [-12.298, 0.505, 19.488], [-15.879, 3.16, 19.488], [-14.922, -3.033, 19.488], [-18.502, -0.379, 19.488], [-8.015, 0.072, 20.913], [-11.596, 2.726, 20.913], [-10.639, -3.466, 20.913], [-14.219, -0.812, 20.913], [-13.262, -7.005, 20.913], [-16.842, -4.351, 20.913], [-7.885, 2.717, 20.913], [-11.465, 5.371, 20.913], [-10.508, -0.822, 20.913], [-14.089, 1.832, 20.913], [-13.132, -4.36, 20.913], [-16.712, -1.706, 20.913], [-8.494, 3.168, 23.27], [-12.074, 5.822, 23.27], [-11.117, -0.37, 23.27], [-14.697, 2.284, 23.27], [-13.74, -3.909, 23.27], [-17.32, -1.255, 23.27], [-10.987, 2.275, 23.27], [-14.567, 4.929, 23.27], [-13.61, -1.264, 23.27], [-17.19, 1.39, 23.27], [-16.233, -4.802, 23.27], [-19.813, -2.148, 23.27], [-6.704, 1.842, 24.695], [-10.284, 4.496, 24.695], [-9.327, -1.697, 24.695], [-12.907, 0.957, 24.695], [-11.95, -5.236, 24.695], [-15.53, -2.582, 24.695], [-9.197, 0.948, 24.695], [-12.777, 3.602, 24.695], [-11.82, -2.591, 24.695], [-15.4, 0.063, 24.695], [-14.443, -6.129, 24.695], [-18.023, -3.475, 24.695]]}, "notes_on_the_results": {"warnings": ["The first layer's atoms have moved sideways against one another by 1.1 Å in rms, so that layer has turned or rearranged under the rest of the film, and the results are for that structure. In PET-MAD this placing takes 0.58 J/m² to part, against a median of 1.15 for all 16.", "The first layer has been pulled out of shape. For 2 of its 12 Ga, the nearest atom of the film's other layers is 3.70 to 3.86 Å away, against 2.64 Å as it was laid. Parting the film just behind that layer wasn't calculated.", "Ga(010) is a costly face of α-Ga (1.32 J/m², against 0.75 for (100) by the same method), so it overstates how strongly gallium can hold."]}, "run_times": ["search of a film's placings with PET-MAD (168 atoms): 216 s on 16 vCPUs (AMD EPYC).", "r²SCAN+rVV10 relaxation of a slab, 8 runs (72 to 168 atoms): 58 to 3,002 s each on 16 vCPUs (AMD EPYC, Intel Xeon).", "r²SCAN+rVV10 levels of a slab (168 atoms): 109 s on 16 vCPUs (Intel Xeon)."]}